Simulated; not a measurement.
{"formula": "BaMgO2", "space_group": "Cmcm", "property": "point defect", "of": {"defect": "Li on Mg's site"}, "method": {"name": "DD-RSH-CAM supercell at one k-point, with the atoms held where r²SCAN left them after a search in PBEsol, and corrected for its size", "program": "VASP 6.6.1, with our DFT code for the band gap and the permittivities, and pydefect 0.10.1 for the correction", "known_error": "Four deep acceptors' levels were 0.4 to 1.2 eV deeper than measured."}, "notes": ["Charges from +1 to −1 were calculated, in a supercell of 48 atoms whose images lie 10.0 Å apart. There, at one mean-value k-point, away from Γ, VASP relaxed nine defect structures with PBEsol, and then, with r²SCAN, the best at each charge that the defect held. A relaxation stops, often at its first step in the second functional, once it is predicted to gain under 4 meV more in the first or 8 meV in the second, and that gain is counted. One that runs out of steps may have up to 50 meV left. The size correction (after Kumagai and Oba) uses a static permittivity of 13 to 21 by axis.", "VASP then ran DD-RSH-CAM on four of the defect's structures and on the perfect cell, with the atoms held. Those are the states that were stable in r²SCAN or might become so, and the hybrid hasn't tested any other charge. The valence-band top is the perfect cell's highest level, moved by r²SCAN's step from its k-point to the true top, and the gap of 6.2 eV is DD-RSH-CAM's by our DFT code. DD-RSH-CAM's share of exact exchange falls from 100% at short range to 28% at long range, which is the inverse of the crystal's electronic permittivity, and is half way between at 0.4 Å.", "This Li has no valence electron left to give once the defect's charge is −1, so at +1 the further holes are on the host's atoms. Only the nearest neighbours are listed, so longer bonds may be left out.", "The remaining notes are on the crystal's structure and ground state.", "The gap in r²SCAN is typically 20 to 30% too narrow, by our tests."], "caution": "Some of these results are doubtful; see the notes after them.", "values": {"host_band_gap_eV": 6.24, "stable_charges": [1, 0, -1], "further_charges_may_be_stable": true, "transition_levels": [{"charges": "+1/0", "above_valence_band_eV": 0.68, "below_conduction_band_eV": 5.55}, {"charges": "0/-1", "above_valence_band_eV": 2.12, "below_conduction_band_eV": 4.11}]}, "structure": {"cell": {"a": 3.484, "b": 12.075, "c": 5.985}, "sites": [["Ba", "4c", 0, 0.3717, 0.25], ["Mg", "4c", 0, 0.1039, 0.25], ["O", "4a", 0, 0, 0], ["O", "4c", 0, 0.6887, 0.25]], "relaxed_in": "r²SCAN", "starting_structure": "a calculated one from the Open Quantum Materials Database"}, "ground_state": {"method": "r²SCAN", "program": "our DFT code", "energy_above_hull_meV_per_atom": 72, "magnetic_order": "none"}, "notes_on_the_results": {"notes": ["As the Fermi level rises through the gap, the defect's charge goes from +1 to 0, then −1. (+1/0) lies 0.68 eV above the valence-band top and 5.55 eV below the conduction-band bottom. (0/−1) lies 2.12 eV above the valence-band top and 4.11 eV below the conduction-band bottom.", "Counting from the valence-band top, the study from r²SCAN's energies, in HSE06's gap of 4.7 eV, has (0/−1) at 1.09 eV. That puts (0/−1) 3.59 eV below HSE06's conduction-band bottom. That study's energy at a charge of 0 isn't plain r²SCAN's, whose self-interaction tends to spread a carrier. The trapped hole's energy is taken from its orbital, as calculated in the same structure without that carrier.", "At a charge of −1, it has 4 O at 1.93 to 2.21 Å, where Mg had 4 O at 1.95 to 2.02 Å. At a charge of 0, with one unpaired electron and 87% of the atoms' spin on one O, it has 3 O at 1.90 to 1.98 Å, where Mg had 4 O at 1.95 to 2.02 Å (of which 1 O is now 2.46 Å away), and lies 0.3 Å off the site. At a charge of +1, it has 4 O at 1.85 to 2.04 Å, where Mg had 4 O at 1.95 to 2.02 Å, and lies 0.4 Å off the site, and 2 O atoms have moved 0.7 to 0.8 Å off their sites, and two O have formed a bond of 1.55 Å.", "At a charge of +1, DD-RSH-CAM leaves a force of 1.2 eV/Å, net of any in the perfect cell, on an atom, so that state might gain up to some tenths of an eV by relaxing. With self-interaction taken out, the study in r²SCAN traps a hole 1.09 eV from the valence-band top, at a charge of 0. Methods can differ by half an eV or more on such a carrier, even on one structure.", "No starting structure put a second hole into the first one's distortion, so a state with two may lie lower than any here, which would deepen its level or add one.", "In the study in r²SCAN, the last hole at a charge of +1 is bound hardly more deeply, if at all, than one that traps itself in the perfect crystal, which gains 0.39 eV with its self-interaction avoided. So it may belong or pass to the host, and that charge may not be stable. In our tests on nine oxides of Zn, Cd or main-group metals, DD-RSH-CAM's gap was always wider than the measured one, by 0.7 eV on average. So this gap may be too wide, and levels may lie nearer one edge or both than is given.", "The remaining notes are on the crystal's structure and ground state.", "The crystal's relaxation began in space group Pnma with 16 atoms in the primitive cell, and ended within 0.03 Å of the higher symmetry of space group Cmcm.", "Another structure of this formula, one from the Materials Project in space group P3_121, lies 17 meV per atom below the crystal."]}, "run_times": {"this_property": ["Our DFT code, r²SCAN DFPT permittivity and Born charges with their ground state (8 atoms, 80 k-points, further k-points of its own for the field's response): 18 s on 4 vCPUs (AMD EPYC).", "Our DFT code, RPA@r²SCAN dielectric matrix at one q-point with its ground state (8 atoms, 6 k-points, 1,130 empty bands, 150 eV screening cutoff): 18 s on 16 vCPUs (Intel Xeon).", "Our DFT code, DD-RSH-CAM single point (8 atoms, 48 k-points): 22 s on 16 vCPUs (Intel Xeon).", "Our DFT code, DD-RSH-CAM's screened stand-in single point with band energies (8 atoms, 48 k-points, bands at 1 k-point): 23 s on 16 vCPUs (Intel Xeon).", "Our DFT code, r²SCAN single point (8 atoms, 80 k-points): 7 s on 4 vCPUs (Intel Xeon).", "Our DFT code, HSE06 single point with band energies (8 atoms, 48 k-points, bands at 1 k-point): 15 s on 16 vCPUs (Intel Xeon).", "Our DFT code, r²SCAN single point with band energies (8 atoms, 162 k-points, bands at 4 k-points): 9 s on 4 vCPUs (Intel Xeon).", "Our DFT code, r²SCAN DFPT Γ-point phonons, permittivity and Born charges with their ground state (8 atoms, 80 k-points, further k-points of its own for the field's response): 12 s on 16 vCPUs (AMD EPYC).", "pydefect, finite-size charge corrections, 17 runs: 1 to 3 s each on 4 vCPUs (AMD EPYC), summing to 35 s.", "Its runs, timed or not, include those on the perfect crystal, and the semilocal search for the defect's structures."]}}